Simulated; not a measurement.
{"formula": "Rb2Ac2HfS6", "space_group": "C2/m", "property": "effective masses", "method": {"name": "r²SCAN+rVV10 without spin–orbit coupling or phonons, as the bare bands' conductivity masses, averaged over each edge's carriers at 300 K", "program": "The DFT code and BoltzTraP2 26.3.1"}, "notes": ["A carrier's mass is the harmonic mean over directions.", "The distance to the next band is the least at one k-point, among the states within 0.1 eV of the edge.", "Spin–orbit coupling on its heavy atoms can change the masses markedly.", "Coordinates of k are in the reciprocal axes of the conventional cell.", "The remaining notes are on the crystal's structure and ground state.", "The gap in r²SCAN+rVV10 is typically 20 to 30% too narrow, by our tests."], "caution": "Some of these results are doubtful; see the notes after them.", "structure": {"cell": {"a": 7.345, "b": 12.432, "c": 8.07, "beta": 107.66}, "sites": [["Rb", "4g", 0, 0.1717, 0], ["Ac", "4h", 0, 0.3349, 0.5], ["Hf", "2c", 0, 0, 0.5], ["S", "4i", 0.2226, 0, 0.3077], ["S", "8j", 0.212, 0.1483, 0.6921]], "relaxed_in": "r²SCAN+rVV10", "starting_structure": "a calculated one from the Alexandria database"}, "values": {"electron_mass_mₑ": 0.79, "electron_masses_by_direction_mₑ": {"along b": 0.52, "at 5° from [101]": 0.73, "along [10−1]": 2.0}, "electron_density_of_states_mass_mₑ": 0.85, "effective_density_of_conduction_states_at_300_K_per_cm3": 2e+19, "conduction_bottom_at": "zone-boundary point k = (0, 1, 0)", "distance_to_the_next_conduction_band_eV": 0.26, "hole_mass_mₑ": 3.9, "hole_masses_by_direction_mₑ": {"at 2° from a": 2.7, "along b": 3.4, "at 2° from the normal to the ab plane": 9.5}, "hole_density_of_states_mass_mₑ": 6.9, "effective_density_of_valence_states_at_300_K_per_cm3": 4.5e+20, "valence_top_at": "Γ", "distance_to_the_next_valence_band_eV": 0.01}, "ground_state": {"method": "r²SCAN+rVV10", "program": "dft", "energy_above_hull_meV_per_atom": 73, "magnetic_order": "none"}, "notes_on_the_results": {"notes": ["The valence band comes within 0.02 eV of its top at the zone-boundary point k = (0, 1, 0) too."], "on_the_method": {"known_error": "We have no test on bands as narrow as its holes', whose masses depend strongly on the functional, and whose real carriers often hop as small polarons, while in our tests the electrons' masses of 12 semiconductors were 8% off HSE06's."}}, "run_times": {"this_property": ["r²SCAN+rVV10 single point with band energies, 5 runs (11 atoms, 24 k-points): from 31 s (bands at 55 k-points) to 71 s (bands at 320 k-points) on 16 vCPUs (Intel Xeon), summing to 4.6 min.", "BoltzTraP2, band interpolation and Boltzmann transport (11 atoms, 9 bands, 569 irreducible k-points): 5 s on 4 vCPUs (AMD EPYC).", "Together these used 74 vCPU-minutes."]}}